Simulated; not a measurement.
{"formula": "KNa3FeH6", "space_group": "R-3m", "property": "relaxed structure and formation energy", "method": {"name": "r²SCAN", "program": "dft", "known_error": "On compounds other than oxides and halides in our tests, it missed measured formation enthalpies by 0.06 eV per atom and volumes by 1.6% on average. Its competing phases and elements may have used any of our builds. Put on one zero, their energies agreed within 0.13 meV per atom in nine of ten, but about one magnetic run in fifty ended in another state."}, "notes": ["A learned potential took the relaxation's first steps, and DFT finished it. No distortion of lower symmetry was looked for, except any that an order of spins or orbitals brings, so the crystal may be unstable against one.", "The hull is built from a list of measured and predicted phases of these elements, in the same method. Most of those were relaxed by a learned potential and then loosely by DFT, which in a few left the potential's cell as it was.", "In our tests the cohesive energies of 22 transition metals missed by 0.4 eV per atom on average, and a compound carries its elements' errors in proportion.", "The formation energy leaves out zero-point energy, which matters with so much hydrogen.", "Our list of phases has no other structure of this formula, so none was compared.", "The gap in r²SCAN is typically 20 to 30% too narrow, by our tests.", "r²SCAN puts the magnetic metals Cr, Fe and Co too low in energy beside many of their compounds, so this crystal's energy above the hull may be too high."], "structure": {"cell": {"a": 8.938, "c": 6.77}, "sites": [["K", "3a", 0, 0, 0], ["Na", "9e", 0.5, 0, 0], ["Fe", "3b", 0, 0, 0.5], ["H", "18h", 0.0875, 0.9125, 0.6401]], "relaxed_in": "r²SCAN", "before_relaxation": {"source": "a calculated one, made by putting other elements into a structure from the Materials Project or the Crystallography Open Database and relaxing it with the learned potential PET-OMat", "space_group": "R-3m", "cell": {"a": 9.058, "c": 6.848}, "sites": [["K", "3a", 0, 0, 0], ["Na", "9e", 0.5, 0, 0], ["Fe", "3b", 0, 0, 0.5], ["H", "18h", 0.0861, 0.9139, 0.6385]]}}, "values": {"formation_energy_eV_per_atom": -0.205, "energy_above_hull_meV_per_atom": 38, "cohesive_energy_eV_per_atom": 2.27, "band_gap_eV": 1.27, "gap_is_direct": false, "least_direct_gap_eV": 1.38, "density_g_per_cm3": 1.81, "volume_Å3_per_atom": 14.19, "magnetic_order": "none", "dimensions_of_bonding": 3, "is_polar": false, "nearest_neighbours_Å": {"Fe–H": 1.65, "Na–H": 2.24, "K–H": 2.79}, "neighbours": {"K": "6 H at 2.79 Å", "Na": "6 H (4 at 2.24 and 2 at 2.41 Å)", "Fe": "6 H at 1.65 Å [FeH₆ octahedron]", "H": "1 Fe at 1.65 Å, 3 Na (2 at 2.24 and 1 at 2.41 Å) and 1 K at 2.79 Å"}, "shortest_distances_of_other_pairs_Å": {"Na–Fe": 2.82, "K–Fe": 3.39, "K–Na": 3.43, "Na–Na": 3.43}, "lowest_mixture_of_other_formulas": [{"formula": "Na3FeH7", "space_group": "P4_2/mnm", "share_of_atoms": 0.5, "formation_energy_eV_per_atom": -0.223, "structure_is_from": "OQMD"}, {"formula": "NaH", "space_group": "Fm-3m", "share_of_atoms": 0.273, "formation_energy_eV_per_atom": -0.288, "structure_is_from": "the Materials Project"}, {"formula": "KH", "space_group": "Fm-3m", "share_of_atoms": 0.182, "formation_energy_eV_per_atom": -0.292, "structure_is_from": "the Materials Project"}, {"formula": "Fe", "share_of_atoms": 0.045}], "energy_above_that_mixture_meV_per_atom": 38}, "notes_on_the_results": {"notes": ["Through its 6 H, Na shares faces with 2 Fe, edges with 4 Na, and corners with 4 Na (Na–H–Na 170°). Through its 6 H, Fe shares faces with 6 Na. That count leaves out K.", "The formation energy is relative to bcc K, bcc Na, ferromagnetic bcc Fe and H₂ molecules.", "No moments survive from a start with parallel spins.", "The band gap is indirect, from the zone-boundary point k = (0.5, 0, 0.5) to Γ. The least direct gap lies at Γ. Here k is in the reciprocal axes of the conventional cell."]}, "run_times": {"relaxation_and_ground_state": ["r²SCAN single point, 2 runs (11 atoms): 10 s (7×7×7 k-mesh) and 12 s (4×4×4 k-mesh, spin-polarised) on 4 vCPUs (Intel Xeon).", "r²SCAN relaxation (11 atoms, 4×4×4 k-mesh, 5 steps): 13 s on 4 vCPUs (Intel Xeon).", "r²SCAN single point with band energies, 2 runs (11 atoms, 4×4×4 k-mesh): 8 s (bands at 35 k-points) and 13 s (bands at 65 k-points) on 4 vCPUs (Intel Xeon).", "Together these used 3.7 vCPU-minutes."]}}